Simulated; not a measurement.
{"series": "F–N pairs in conductors", "what_changes": "the host", "about": "These values are gathered from the members' own records, and the series may have further members that aren't given here. A pair of members is compared in the methods that have both. The methods disagree on it if two put it in opposite orders, each by more than any stated margin, and it's otherwise too close to tell if one is within that margin. Signs are counted likewise. A percentage is null where the mean size is within the margin. Agreement between methods doesn't show that they're right.", "quantities": [{"quantity": "the greatest binding energy among the forms calculated, positive where the two attract, in eV", "methods_and_checks": [{"for": ["Al, with F (off-centre in a vacancy of Al) and N (between the sites)"], "about": "Plane-wave PAW DFT in VASP 6.6.1, at 0 K and with no zero-point energy, in one periodic supercell of the ideal crystal. The learned potential PET-MAD proposed starts, and r²SCAN relaxed them. PBEsol and RPBE are single points on those structures, scaled to each one's own volume, and might themselves prefer others. r²SCAN is corrected to a denser k-mesh, on which the other two ran self-consistently. All three share r²SCAN's correction for elastic images. Against five measured pairs of substitutional metals in Cu and Ag, r²SCAN's mean error is 0.03 eV (29%), and it missed our mark on their differences, so close members may be out of order. It binds six measured pairs with interstitial guests in Nb and Ta 8 to 80% too weakly, which met our mark for two interstitials, and missed it for an interstitial with a substitutional guest. Compounds haven't been checked. In three tests in Al and Cu, a larger cell moved r²SCAN's values by 0.001 to 0.08 eV (2 to 60%)."}, {"for": ["Cu, with F (in place of Cu) and N (between the sites)", "Mo, with F (off-centre in a vacancy of Mo) and N (between the sites)", "Ru, with F (off-centre in a vacancy of Ru) and N (between the sites)"], "about": "Plane-wave PAW DFT in VASP 6.6.1, at 0 K and with no zero-point energy, in one periodic supercell of the ideal crystal. The learned potential PET-MAD proposed starts, and r²SCAN relaxed them. PBEsol and RPBE are single points on those structures, scaled to each one's own volume, and might themselves prefer others. All three share r²SCAN's corrections for a denser k-mesh and for elastic images. Against five measured pairs of substitutional metals in Cu and Ag, r²SCAN's mean error is 0.03 eV (29%), and it missed our mark on their differences, so close members may be out of order. It binds six measured pairs with interstitial guests in Nb and Ta 8 to 80% too weakly, which met our mark for two interstitials, and missed it for an interstitial with a substitutional guest. Compounds haven't been checked. In three tests in Al and Cu, a larger cell moved r²SCAN's values by 0.001 to 0.08 eV (2 to 60%)."}], "members": [{"member": "Al, with F (off-centre in a vacancy of Al) and N (between the sites)", "note": "r²SCAN's are 2.69 Å apart. Its own record lists doubts.", "r²SCAN": 0.383, "PBEsol": 0.296, "RPBE": 0.298}, {"member": "Cu, with F (in place of Cu) and N (between the sites)", "note": "r²SCAN's are 2.62 Å apart.", "r²SCAN": 0.337, "PBEsol": 0.281, "RPBE": 0.257}, {"member": "Mo, with F (off-centre in a vacancy of Mo) and N (between the sites)", "note": "r²SCAN's are 2.51 Å apart. Its own record lists doubts.", "r²SCAN": 1.903, "PBEsol": 1.899, "RPBE": 1.722}, {"member": "Ru, with F (off-centre in a vacancy of Ru) and N (between the sites)", "note": "r²SCAN's are 2.42 Å apart. Its own record lists doubts.", "r²SCAN": 1.313, "PBEsol": 1.302, "RPBE": 1.21}], "agreement": {"margin": 0.02, "all methods": {"on_each_member's_sign": {"agree": 4, "disagree": 0}, "on_each_pair's_order": {"agree": 5, "disagree": 0, "too_close_to_tell": 1}}, "PBEsol against r²SCAN": {"on_each_member's_sign": {"agree": 4, "disagree": 0}, "on_each_pair's_order": {"agree": 5, "disagree": 0, "too_close_to_tell": 1}, "mean_difference": -0.0395, "mean_absolute_difference_as_percent_of_the_mean_size": 4.0, "mean_absolute_difference_in_changes_between_members_as_percent_of_their_mean_size": 5.2}, "RPBE against r²SCAN": {"on_each_member's_sign": {"agree": 4, "disagree": 0}, "on_each_pair's_order": {"agree": 6, "disagree": 0}, "mean_difference": -0.112, "mean_absolute_difference_as_percent_of_the_mean_size": 11.4, "mean_absolute_difference_in_changes_between_members_as_percent_of_their_mean_size": 5.7}}}, {"quantity": "the binding energy of the closest form calculated (r²SCAN's lowest of any within 0.15 Å of the least distance), positive where the two attract, in eV", "methods_and_checks": [{"for": ["Al, with F (off-centre in a vacancy of Al) and N (between the sites)"], "about": "Plane-wave PAW DFT in VASP 6.6.1, at 0 K and with no zero-point energy, in one periodic supercell of the ideal crystal. The learned potential PET-MAD proposed starts, and r²SCAN relaxed them. PBEsol and RPBE are single points on those structures, scaled to each one's own volume, and might themselves prefer others. r²SCAN is corrected to a denser k-mesh, on which the other two ran self-consistently. All three share r²SCAN's correction for elastic images. Against five measured pairs of substitutional metals in Cu and Ag, r²SCAN's mean error is 0.03 eV (29%), and it missed our mark on their differences, so close members may be out of order. It binds six measured pairs with interstitial guests in Nb and Ta 8 to 80% too weakly, which met our mark for two interstitials, and missed it for an interstitial with a substitutional guest. Compounds haven't been checked. In three tests in Al and Cu, a larger cell moved r²SCAN's values by 0.001 to 0.08 eV (2 to 60%)."}, {"for": ["Cu, with F (in place of Cu) and N (between the sites)", "Mo, with F (off-centre in a vacancy of Mo) and N (between the sites)", "Ru, with F (off-centre in a vacancy of Ru) and N (between the sites)"], "about": "Plane-wave PAW DFT in VASP 6.6.1, at 0 K and with no zero-point energy, in one periodic supercell of the ideal crystal. The learned potential PET-MAD proposed starts, and r²SCAN relaxed them. PBEsol and RPBE are single points on those structures, scaled to each one's own volume, and might themselves prefer others. All three share r²SCAN's corrections for a denser k-mesh and for elastic images. Against five measured pairs of substitutional metals in Cu and Ag, r²SCAN's mean error is 0.03 eV (29%), and it missed our mark on their differences, so close members may be out of order. It binds six measured pairs with interstitial guests in Nb and Ta 8 to 80% too weakly, which met our mark for two interstitials, and missed it for an interstitial with a substitutional guest. Compounds haven't been checked. In three tests in Al and Cu, a larger cell moved r²SCAN's values by 0.001 to 0.08 eV (2 to 60%)."}], "members": [{"member": "Al, with F (off-centre in a vacancy of Al) and N (between the sites)", "note": "r²SCAN's are 2.46 Å apart. Its own record lists doubts.", "r²SCAN": 0.286, "PBEsol": 0.241, "RPBE": 0.23}, {"member": "Cu, with F (in place of Cu) and N (between the sites)", "note": "r²SCAN's are 2.62 Å apart.", "r²SCAN": 0.337, "PBEsol": 0.281, "RPBE": 0.257}, {"member": "Mo, with F (off-centre in a vacancy of Mo) and N (between the sites)", "note": "r²SCAN's are 2.30 Å apart. Its own record lists doubts.", "r²SCAN": 1.257, "PBEsol": 1.25, "RPBE": 1.121}, {"member": "Ru, with F (off-centre in a vacancy of Ru) and N (between the sites)", "note": "r²SCAN's are 2.42 Å apart. Its own record lists doubts.", "r²SCAN": 1.313, "PBEsol": 1.302, "RPBE": 1.21}], "agreement": {"margin": 0.02, "all methods": {"on_each_member's_sign": {"agree": 4, "disagree": 0}, "on_each_pair's_order": {"agree": 6, "disagree": 0}}, "PBEsol against r²SCAN": {"on_each_member's_sign": {"agree": 4, "disagree": 0}, "on_each_pair's_order": {"agree": 6, "disagree": 0}, "mean_difference": -0.0297, "mean_absolute_difference_as_percent_of_the_mean_size": 3.7, "mean_absolute_difference_in_changes_between_members_as_percent_of_their_mean_size": 4.5}, "RPBE against r²SCAN": {"on_each_member's_sign": {"agree": 4, "disagree": 0}, "on_each_pair's_order": {"agree": 6, "disagree": 0}, "mean_difference": -0.0937, "mean_absolute_difference_as_percent_of_the_mean_size": 11.7, "mean_absolute_difference_in_changes_between_members_as_percent_of_their_mean_size": 6.6}}}]}